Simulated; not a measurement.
{"formula": "KBa2CrCl8", "space_group": "P-1", "property": "refractive index and optical absorption", "method": {"name": "r²SCAN+U+rVV10 by independent particles, moved to HSE06's gap, without excitons, local fields, phonons or spin–orbit coupling", "program": "dft", "known_error": "We have no test on magnets, and in our tests on 54 other crystals with direct gaps over 1.2 eV, it missed the refractive index measured below the gap by 3% on average."}, "notes": ["In a magnet one shift for all transitions is crude, and those within an ion's own shell, which colour many such crystals, are missing.", "The onsets share the error of HSE06's gap. In our tests on 44 magnetic insulators of 3d metals, HSE06 missed the measured gap, mostly an edge of absorption, by 0.7 eV on average, and was usually too wide.", "The remaining notes are on the crystal's structure and ground state.", "In our tests on five chlorides and bromides, the gap in r²SCAN with a U was up to 1.5 eV too narrow.", "r²SCAN+U+rVV10 can choose the wrong magnetic order, or give one to a crystal that really has none."], "caution": "The crystal's structure or ground state is in some doubt; see the notes after the results.", "structure": {"cell": {"a": 6.645, "b": 5.94, "c": 9.122, "alpha": 66.72, "beta": 89.03, "gamma": 85.53}, "sites": [["K", "1a", 0, 0, 0], ["Ba", "2i", 0.4863, 0.6135, 0.7151], ["Cr", "1g", 0, 0.5, 0.5], ["Cl", "2i", 0.0122, 0.4114, 0.27], ["Cl", "2i", 0.2449, 0.7789, 0.3855], ["Cl", "2i", 0.2595, 0.1844, 0.6256], ["Cl", "2i", 0.6216, 0.7614, 0.9713]], "relaxed_in": "r²SCAN+U+rVV10 (U = 1 eV on Cr)", "starting_structure": "a calculated one from the Alexandria database"}, "values": {"refractive_index_at_long_wavelengths": 1.79, "electronic_permittivity": 3.21, "refractive_index_at_589_nm": 1.83, "refractive_index_at_589_nm_by_polarisation": {"at 29° from b": 1.8, "at 27° from a": 1.84, "at 24° from c": 1.85}, "birefringence_at_long_wavelengths": 0.045, "birefringence_at_589_nm": 0.05, "abbe_number": 28, "onset_of_direct_absorption_at_1_per_μm_eV": 3.62, "onset_above_band_gap_eV": 0.03, "onset_of_direct_absorption_at_10_per_μm_eV": 4.47, "direct_absorption_at_589_nm_per_μm": 0, "efficiency_of_an_ideal_solar_cell_0.5_μm_thick_by_direct_absorption_percent": 0.6}, "ground_state": {"method": "r²SCAN+U+rVV10", "program": "dft", "energy_above_hull_meV_per_atom": 62, "magnetic_order": "antiferromagnetic"}, "notes_on_the_results": {"notes": ["Every transition is moved up by 1.07 eV, which makes the least direct gap 3.59 eV, as in HSE06. That is also its band gap.", "The transition across r²SCAN+U+rVV10's least direct gap is forbidden or nearly so: its Kane energy 2|p|²/m is under 0.01 eV. No transition at that point up to 3.0 eV higher has a mean Kane energy of 1 eV.", "Some polarisation reaches 1 per μm at 3.61 eV, and at 3.83 eV all of them do, a spread of 0.22 eV. The first polarisation lies at 22° from c and the last at 30° from a, 71° apart. In between, the strongest absorption falls back to 0.30 per μm, at 3.75 eV.", "Up to 11 eV, the mean ε₂, smoothed by 0.1 eV, has peaks of 1.1 at 4.7 eV, 2.3 at 6.8 eV and 3.6 at 8.6 eV.", "The remaining notes are on the crystal's structure and ground state.", "The crystal's relaxation moved far from the starting structure."]}, "run_times": {"this_property": ["HSE06 single point with band energies (24 atoms, 18 k-points, bands at 7 k-points, spin-polarised): 76 s on 32 vCPUs (Intel Xeon).", "r²SCAN+U+rVV10 single point with independent-particle optics (24 atoms, 72 k-points, 247 bands, k·p interpolation between the k-points, spin-polarised): 4.0 min on 16 vCPUs (Intel Xeon).", "r²SCAN+U+rVV10 single point with independent-particle optics (24 atoms, 72 k-points, 1 k-point for the optics, 81 empty bands, spin-polarised): 2.7 min on 16 vCPUs (Intel Xeon).", "Together these used 2.4 vCPU-hours."]}}